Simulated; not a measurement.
{"formula": "Ca2Au3Sb", "space_group": "Pmm2", "property": "orbital make-up of the electronic states", "method": {"name": "r²SCAN, with Löwdin's projections of the states", "program": "our DFT code", "known_error": "In our tests on 61 crystals, our DFT code and VASP agreed within 0.05 eV on a centre and 1 point on a share nine times in ten, but another choice of orbitals often changes a share by 10 to 60% of itself, and typically moves a centre by 0.1 eV, or by 0.3 for an early metal's d and 0.7 for a metal's p."}, "notes": ["Our DFT code projects the states on free atoms' orbitals, made orthogonal by Löwdin's method, and our own script averages over energy, so counts and shares are approximate.", "A shell's centre is the mean energy of the middle 80% of its filled states, over all its element's atoms, and its marks are the means around their 10% and 90% points. Its count includes its share of the bonds, so a formally empty shell has one too.", "Energies are from the Fermi level, and states are counted down to −12 eV, or −17 for Sb 5s and Sb 5p. A shell may have gaps between its marks, so its centre is a mean and needn't be a level. Weight in a distant band can pull a mark far out, and the centre too.", "Densities of states are of both spins, and are converged to about 5%, except beside narrow peaks and in dips. Those at the Fermi level are averaged over about 0.1 eV, so beside a steep edge they take in its tail.", "The empty d shell of Ca is projected on for the shares, and not for the counts.", "The d shell of Ca is wide enough to take in part of the neighbours' states, so its weight at the Fermi level can be too high.", "These states are calculated without spin–orbit coupling, which would split Au 5d and Sb 5p."], "caution": "Some of these results are doubtful; see the notes after them.", "structure": {"cell": {"a": 3.555, "b": 4.639, "c": 8.463}, "sites": [["Ca", "1a", 0, 0, 0], ["Ca", "1b", 0, 0.5, 0.4511], ["Au", "1c", 0.5, 0, 0.3106], ["Au", "1c", 0.5, 0, 0.6337], ["Au", "1d", 0.5, 0.5, 0.1351], ["Sb", "1d", 0.5, 0.5, 0.8035]], "relaxed_in": "r²SCAN", "starting_structure": "a calculated one, made by putting other elements into a structure from the Materials Project or the Crystallography Open Database and relaxing it with the learned potential PET-OMat"}, "values": {"filled_shells": {"Au 5d": {"electrons_per_atom": 9.8, "centre_eV": -4.54, "lower_mark_eV": -5.7, "upper_mark_eV": -3.1}, "Sb 5s": {"electrons_per_atom": 1.8, "centre_eV": -9.55, "lower_mark_eV": -10.8, "upper_mark_eV": -3.4}, "Sb 5p": {"electrons_per_atom": 4.1, "centre_eV": -3.05, "lower_mark_eV": -5.9, "upper_mark_eV": -0.7}}, "states_at_the_fermi_level_per_eV_per_atom": 0.35, "mean_states_per_eV_per_atom_in_ranges_from_the_fermi_level": {"−1.5 to 0 eV": 0.36, "−0.3 to 0 eV": 0.34, "0 to 0.3 eV": 0.32, "0 to 1.5 eV": 0.33}, "shares_at_the_fermi_level_percent": {"Ca 3d": 31, "Sb 5p": 19, "Au 5d": 7, "Sb 5s": 2, "the rest": 41}, "states_at_the_fermi_level_per_eV_per_atom_of_its_element": {"Ca 3d": 0.32, "Au 5d": 0.046, "Sb 5s": 0.034, "Sb 5p": 0.4}}, "ground_state": {"method": "r²SCAN", "program": "our DFT code", "energy_above_hull_meV_per_atom": 50, "magnetic_order": "none"}, "notes_on_the_results": {"notes": ["Within 1.5 eV of the Fermi level the density of states, per eV and atom and averaged over about 0.1 eV, is highest (0.44) at +1.25 eV. Within 1.5 eV of the Fermi level it is lowest (0.26) at +0.50 eV.", "The rest of the states lies in shells that aren't named, such as most elements' outer s, or in no orbital, as between the atoms. At the Fermi level it is so large that the named shells are a poor description. Most metals' empty p shells aren't projected on, so their neighbours' counts and shares take in part of that weight.", "The remaining notes are on the crystal's structure and ground state.", "Another structure of this formula, one from Alexandria in space group Fmmm, lies 10 meV per atom below the crystal."]}, "run_times": {"this_property": ["Our DFT code, r²SCAN single point with density of states, 2 runs (6 atoms, 400 k-points, 2,128-point k-mesh for the density of states): 28 to 31 s each on 16 vCPUs (AMD EPYC).", "Of these, the runs added for the analysis of the shells (methods run: r²SCAN) used 8.3 vCPU-minutes.", "Of these, the runs added for the analysis of the Fermi level (methods run: r²SCAN) used 7.5 vCPU-minutes.", "A calculation may also rest on runs that weren't added for it."]}}